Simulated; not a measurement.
{"formula": "Fe5O7", "space_group": "Cm", "property": "magnetic ordering temperature, exchange couplings and magnons", "method": {"name": "r²SCAN linear response, with a classical Monte Carlo", "program": "The DFT code and UppASD 6.0.2", "known_error": "On insulators it came within a fifth of the measured ordering temperature for 10 of 16 in our first test, but within a quarter for only 3 of 11 in a second, where it gave 0.5 to 5 times the measured one."}, "notes": ["The spins are turned slightly, with all the electrons free to relax, and the energy is mapped on E = −Σ J e·e over pairs of unit vectors, so a positive J favours parallel spins.", "The response is on a k-mesh of 972 points, with 132 empty bands and a smearing of 0.1 eV.", "The response leaves out the U with which the crystal was relaxed.", "The Curie–Weiss temperature is much rougher than an ordering temperature, and can have the wrong sign where couplings compete.", "An element's sites are numbered as they come in the structure.", "The remaining notes are on the crystal's structure and ground state.", "In our tests on oxides, the gap in r²SCAN with a U missed measured ones by 0.5 eV on average, and was about as often too wide as too narrow.", "r²SCAN+U can choose the wrong magnetic order, or give one to a crystal that really has none.", "With a U, an order of the d orbitals can distort a crystal far more than it really does."], "structure": {"cell": {"a": 9.618, "b": 2.882, "c": 8.766, "beta": 105.06}, "sites": [["Fe", "2a", 0, 0, 0], ["Fe", "2a", 0.1067, 0, 0.4028], ["Fe", "2a", 0.2171, 0, 0.826], ["Fe", "2a", 0.4116, 0, 0.5965], ["Fe", "2a", 0.8072, 0, 0.2221], ["O", "2a", 0.062, 0, 0.6267], ["O", "2a", 0.1435, 0, 0.1955], ["O", "2a", 0.369, 0, 0.0422], ["O", "2a", 0.4572, 0, 0.3697], ["O", "2a", 0.6069, 0, 0.9083], ["O", "2a", 0.7632, 0, 0.4692], ["O", "2a", 0.844, 0, 0.7705]], "relaxed_in": "r²SCAN+U (U = 2.5 eV on Fe)", "starting_structure": "a calculated one from the Materials Project"}, "values": {"curie_temperature_K": null}, "ground_state": {"method": "r²SCAN+U", "program": "dft", "energy_above_hull_meV_per_atom": 126, "magnetic_order": "ferrimagnetic"}, "notes_on_the_results": {"notes": ["Since this calculation closes the gap, none of the figures below is given as a value.", "In this calculation it is a metal, although the ground state has a gap, so what follows are a metal's couplings and may be far from the insulator's. Its spins are Fe2 4.60, Fe3 4.57, Fe1 4.57, Fe4 4.66 and Fe5 4.31 μB, with what they induce around them. The moments on O2 (0.11 μB) and O4 (0.23 μB) count as induced, and not as spins.", "The chief couplings in meV, each with the first atom's number of such neighbours and how their spins lie: Fe2–Fe2 +8.1 (2 at 2.88 Å, parallel); Fe3–Fe3 +49.9 (2 at 2.88 Å, parallel); Fe1–Fe1 +36.5 (2 at 2.88 Å, parallel); Fe4–Fe4 +15.1 (2 at 2.88 Å, parallel); Fe5–Fe5 +20.5 (2 at 2.88 Å, parallel); Fe3–Fe1 +44.5 (1 at 2.89 Å, opposed); Fe2–Fe5 +53.0 (1 at 2.90 Å, parallel), −25.6 (2 at 4.09 Å, parallel); Fe1–Fe5 −21.1 (2 at 3.41 Å, opposed), −22.3 (2 at 4.17 Å, opposed); Fe3–Fe4 −30.3 (2 at 3.42 Å, opposed); Fe2–Fe4 −36.5 (2 at 4.15 Å, opposed). They are chosen by strength, number and nearness, and the strongest left out is Fe2–Fe1 −41.5 (1 at 3.41 Å, opposed).", "All of one atom's couplings add up to: Fe2 +123, Fe3 +146, Fe1 +146, Fe4 +206, Fe5 +99.1 meV. In such a sum each counts as positive where it favours this order. The model fades them out between 7 and 14 Å, and each sum is of the faded ones, though the chief couplings are given whole. In the model, parallel spins lie 91 meV per spin above this order, with the structure held.", "Cooled in UppASD, the model ends in another collinear order, 12 meV per spin below this order. That gain is 14.3% of the cooled state's energy. In that state the Fe3–Fe1 pairs at 2.89 Å that are opposed in this order have a mean cosine of +1.00, and the Fe3–Fe1 pairs at 4.08 Å that are opposed in this order have a mean cosine of +1.00.", "In a classical Monte Carlo (UppASD) the cooled state orders at 410 K, against 719 K in mean field. That state isn't the collinear order that was calculated. Couplings from small turns may not hold so far from the calculated order, so they suggest only that turning some spins would lower it. The Curie–Weiss temperature is −155 K. In a ferrimagnet the Curie–Weiss temperature describes only the susceptibility far above the transition, and says little about the transition itself.", "The remaining notes are on the crystal's structure and ground state.", "The crystal's relaxation began in space group C2/m with 12 atoms in the primitive cell, and didn't keep that symmetry."]}, "run_times": {"this_property": ["r²SCAN single point (12 atoms, 120 k-points, spin-polarised, light settings): 30 s on 4 vCPUs (AMD EPYC).", "r²SCAN single point with exchange couplings (12 atoms, 972 k-points, spin-polarised): 2.5 h on 16 vCPUs (Intel Xeon).", "UppASD, classical Heisenberg Monte Carlo temperature scan with the model's ground state (5 spins and 1,187 couplings per cell, supercells of some thousands of spins): 32 s on 16 vCPUs (Intel Xeon).", "Together these used 40 vCPU-hours."]}}